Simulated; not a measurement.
{"formula": "SiTeCl", "space_group": "C2/m", "property": "orbital make-up of the electronic states", "method": {"name": "r²SCAN+rVV10, with Löwdin's projections of the states", "program": "our DFT code", "known_error": "In our tests on 61 crystals, our DFT code and VASP agreed within 0.05 eV on a centre and 1 point on a share nine times in ten, but another choice of orbitals often changes a share by 10 to 60% of itself, and typically moves a centre by 0.1 eV, or by 0.3 for an early metal's d and 0.7 for a metal's p."}, "notes": ["Our DFT code projects the states on free atoms' orbitals, made orthogonal by Löwdin's method, and our own script averages over energy, so counts and shares are approximate.", "A shell's centre is the mean energy of the middle 80% of its filled states, over all its element's atoms, and its marks are the means around their 10% and 90% points. Its count includes its share of the bonds, so a formally empty shell has one too.", "Energies are from the valence-band top, and states are counted down to −17 eV. A shell may have gaps between its marks, so its centre is a mean and needn't be a level. Weight in a distant band can pull a mark far out, and the centre too.", "The shares of the highest filled and the lowest empty state are means over any states that are degenerate with them. Those within 0.3 eV can differ, since a flatter band nearby can outweigh that state.", "These states are calculated without spin–orbit coupling, which would split Te 5p.", "The remaining notes are on the crystal's structure and ground state.", "The gap in r²SCAN+rVV10 is typically 20 to 30% too narrow, by our tests."], "caution": "Some of these results are doubtful; see the notes after them.", "values": {"filled_shells": {"Si 3p": {"electrons_per_atom": 2.4, "centre_eV": null, "lower_mark_eV": null, "upper_mark_eV": -1.7}, "Te 5s": {"electrons_per_atom": 1.8, "centre_eV": -10.63, "lower_mark_eV": -12.2, "upper_mark_eV": -5.0}, "Te 5p": {"electrons_per_atom": 4.2, "centre_eV": -2.14, "lower_mark_eV": -5.5, "upper_mark_eV": -0.5}, "Cl 3p": {"electrons_per_atom": 5.4, "centre_eV": -3.93, "lower_mark_eV": -6.5, "upper_mark_eV": -2.1}}, "shares_within_0.3_eV_of_the_valence_band_top_percent": {"Te 5p": 84, "Si 3p": 6, "Cl 3p": 4, "the rest": 6}, "shares_within_0.3_eV_of_the_conduction_band_bottom_percent": {"Te 5p": 40, "Cl 3p": 8, "Si 3p": 2, "the rest": 50}, "shares_of_the_highest_filled_state_percent": {"Te 5p": 84, "Cl 3p": 4, "Si 3p": 4, "the rest": 7}, "shares_of_the_lowest_empty_state_percent": {"Te 5p": 40, "Cl 3p": 9, "Si 3p": 1, "the rest": 50}}, "structure": {"cell": {"a": 16.649, "b": 3.804, "c": 6.65, "beta": 118.86}, "sites": [["Si", "4i", 0.0771, 0, 0.139], ["Te", "4i", 0.3838, 0, 0.5837], ["Cl", "4i", 0.1517, 0, 0.9658]], "relaxed_in": "r²SCAN+rVV10", "starting_structure": "a calculated one from the Alexandria database"}, "ground_state": {"method": "r²SCAN+rVV10", "program": "our DFT code", "energy_above_hull_meV_per_atom": 43, "magnetic_order": "none"}, "notes_on_the_results": {"notes": ["Part of Si 3p lies far down, among the s bands, which pull its lower mark down to −13.1 eV, and can pull its centre too, which comes out at −5.29 eV, so neither is given as a value.", "The rest of the states lies in shells that aren't named, such as most elements' outer s, or in no orbital, as between the atoms. At the conduction-band bottom it is so large that the named shells are a poor description.", "The remaining notes are on the crystal's structure and ground state.", "The crystal's relaxation moved far from the starting structure."]}, "run_times": {"this_property": ["Our DFT code, r²SCAN+rVV10 single point with density of states (6 atoms, 196 k-points, 2,025-point k-mesh for the density of states): 35 s on 16 vCPUs (Intel Xeon)."]}}